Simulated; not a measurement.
{"material": "amorphous Si₈₄Na₁₆ oxide", "nominal_atomic_percent": {"Na": 5.8, "O": 63.77, "Si": 30.43}, "how_its_cells_were_made": "The learned potential PET-MAD-S 1.6 cooled 6 melts of about 102 atoms (starting temperature 4300 to 4500 K) at 94 to 98 K/ps, with its pressure corrected to DFT's, to 45% of their starting temperature, and then to 300 K in a few ps. VASP, in r²SCAN+rVV10 without spin, then relaxed each glass's atoms and volume at 0 K. Springs kept the hot anions from pairing. So fast a quench leaves more disorder than a real glass has, and the composition may really crystallise or unmix.", "cells": 6, "density": {"method": "The volume that VASP's r²SCAN+rVV10 gave after the learned potential's quench.", "known_error": "It was 4% from the measured density (root mean square) in 45 oxide glasses and dense films.", "g_per_cm3": 2.26}, "thermal_conductivity": {"method": "Calculated by the harmonic theory of Allen and Feldman, in r²SCAN+rVV10 without spin, by our plane-wave PAW DFT code. That relaxed each cell's atoms again at its volume, to 0.003 eV/Å, and found its force constants by perturbation theory, at 500 eV and Γ. They were interpolated to 4×4×4 wavevectors, with the long-ranged forces of the Born charges. A mode's diffusivity sums its couplings to the others by the heat flux, and we gave that sum's delta function a Gaussian's standard deviation of 1.4 meV, which is four spacings of the lower half of the modes. The modes have Bose–Einstein statistics, and the structure is frozen at every temperature. Anharmonicity, the long free paths of sound waves, any electrons' heat and a film's interfaces are left out.", "known_error": "It usually reads low, and it failed its check on films. For about 55 bulk oxide glasses at room temperature, it gave a median 0.8 of the measured value, and 0.65 to 1.1 for eight in ten. About a quarter of those were measured as diffusivities, which we multiplied by our own heat capacities. For 19 oxide and nitride films the median was 0.8 too, but that range was 0.5 to 1.6, and it predicted the changes between one laboratory's films no better than assuming none. In–Zn and In–Ga–Zn oxides read 0.45 to 0.75, and no oxide of Hf or Zr could be checked. Other temperatures are nearly unchecked, and the cold values can be much lower still, as Si₃N₄'s was at 100 K.", "numerical_tests": "In tests on three to fourteen oxide cells each, other k-points, a higher cutoff or HSE06 moved the value at 300 K by under 2%. Twice the atoms moved Al₂O₃'s by 2%, and SiO₂'s by −1 ± 8%. VASP's force constants, with our own sum, agreed within 3% in two cells.", "at_300_k_w_per_m_k": 0.908, "its_standard_error_over_the_cells": 0.01, "by_cell_at_300_k_w_per_m_k": {"1": 0.961, "2": 0.898, "3": 0.899, "4": 0.862, "5": 0.924, "6": 0.905}, "thermal_diffusivity_at_300_k_mm2_per_s": 0.527, "by_temperature_w_per_m_k": {"100 K": 0.464, "150 K": 0.638, "200 K": 0.758, "250 K": 0.844, "300 K": 0.908, "400 K": 0.997, "500 K": 1.05, "600 K": 1.09}}, "minimum_thermal_conductivity": {"method": "Cahill and Pohl's formula, for comparison, with the speeds of sound from Voigt's averages of VASP's r²SCAN+rVV10 elastic constants. For those a learned potential proposed how the ions follow a strain.", "known_error": "For about 75 oxides and nitrides, the value at 300 K was a median 1.0 times the measured one, and 0.7 to 1.6 for eight in ten. Such cells' Young's moduli average about a fifth under the measured ones, so the speeds are probably a tenth low.", "longitudinal_and_transverse_speeds_km_per_s": [5.68, 3.41], "at_300_k_w_per_m_k": 1.0, "at_high_temperature_w_per_m_k": 1.2}, "thermodynamics": {"method": "Our harmonic sums over the same r²SCAN+rVV10 modes of our DFT code, at constant volume.", "known_error": "They weren't checked against measurements. They leave out anharmonicity, expansion, the glass transition and the configurational entropy.", "heat_capacity_j_per_g_k": {"100 K": 0.293, "150 K": 0.446, "200 K": 0.572, "250 K": 0.676, "300 K": 0.763, "400 K": 0.895, "500 K": 0.986, "600 K": 1.05}, "vibrational_entropy_at_300_k_j_per_k_and_mole_of_atoms": 15.4, "zero_point_energy_mev_per_atom": 99.4}, "vibrations": {"method": "Our sums over the same harmonic r²SCAN+rVV10 modes and Allen–Feldman diffusivities of our DFT code, with the cells pooled. A participation ratio is 1 where all atoms share a mode's energy equally.", "known_error": "They weren't checked against measurements. In four cells of various glasses, VASP's wavenumbers agreed within about 5 cm⁻¹ (root mean square). So small a cell describes the lowest band poorly, and overstates a localised mode's participation ratio.", "columns": ["per cent of the modes", "their mean diffusivity in mm²/s", "per cent of the conductivity at 300 K", "their mean participation ratio at Γ", "per cent of the infrared intensity at Γ, by the Born charges of every cell"], "by_wavenumber_per_cm": {"0 to 100": [7.6, 0.837, 19.4, 0.34, 0.2], "100 to 200": [12.8, 0.74, 28.1, 0.39, 0.9], "200 to 300": [12.0, 0.599, 19.7, 0.46, 1.3], "300 to 400": [13.2, 0.457, 14.8, 0.47, 4.0], "400 to 500": [12.0, 0.334, 8.7, 0.45, 11.6], "500 to 600": [4.9, 0.259, 2.3, 0.38, 2.4], "600 to 700": [4.6, 0.356, 2.4, 0.37, 2.5], "700 to 800": [6.2, 0.297, 2.1, 0.3, 4.1], "800 to 900": [5.6, 0.158, 0.9, 0.22, 4.6], "900 to 1000": [3.0, 0.069, 0.1, 0.08, 12.7], "1000 to 1100": [8.5, 0.159, 0.7, 0.2, 40.6], "1100 to 1200": [7.7, 0.262, 0.8, 0.23, 12.8], "1200 to 1300": [1.9, 0.241, 0.1, 0.11, 2.5]}}, "dielectric_response": {"method": "Perturbation theory in r²SCAN+rVV10 by our DFT code, on a shifted 2×2×2 mesh, with the ions' part from the harmonic modes at Γ. One soft mode can dominate that part in a cell, so these are medians over every cell.", "known_error": "These weren't themselves checked against measurements. In 356 oxide cells both constants were a median 2% above those of a method in VASP, whose static constant erred by about 25% against measured oxides. That one was 1.6 to 1.8 times too high for five of nine films with much La or Zr, and only 0.4 to 0.6 of the four highest measured constants, those of Nb₂O₅, SrTa₂O₆, LaLuO₃ and a bismuth borate.", "electronic_dielectric_constant": 2.16, "static_dielectric_constant": 4.62, "mean_born_charges_e": {"Na": 1.07, "O": -1.61, "Si": 3.16}}, "run_times": ["r²SCAN+rVV10 relaxation, perturbation theory with a field and Allen–Feldman sums in our DFT code, 6 runs (102 atoms): 418 to 549 s each on 16 vCPUs (AMD EPYC)."]}